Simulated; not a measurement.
{"formula": "Sc4Mg3Ga", "space_group": "P4/mmm", "property": "magnetic moments under pressure", "method": {"name": "r²SCAN, from cells of slightly less and more volume with the shape and atoms relaxed, at 0 K", "program": "dft", "known_error": "In our tests of r²SCAN on three strongly magnetic metals, the net moment's fall with pressure was within 12% of the measured one in two of them, but three times too small in YFe₂, and in 29 crystals whose d ln m/d ln V was 1 or more, another meta-GGA found no magnetic order in half, and typically differed by a factor of two in the rest."}, "caution": "The crystal's structure or ground state is in some doubt; see the notes after the results.", "values": {"log_moment_slope_with_log_volume": 1.96, "hydrostatic_bulk_modulus_GPa": 56.8}, "structure": {"cell": {"a": 3.488, "c": 14.463}, "sites": [["Sc", "2g", 0, 0, 0.1324], ["Sc", "2g", 0, 0, 0.3905], ["Mg", "1c", 0.5, 0.5, 0], ["Mg", "2h", 0.5, 0.5, 0.2595], ["Ga", "1d", 0.5, 0.5, 0.5]], "relaxed_in": "r²SCAN", "starting_structure": "a calculated one from the Alexandria database"}, "ground_state": {"method": "r²SCAN", "program": "dft", "energy_above_hull_meV_per_atom": 27, "magnetic_order": "ferromagnetic", "kind_of_order_is_decided_in_this_method": false}, "notes_on_the_results": {"notes": ["With 2% less and more volume (steps of 0.02 in ln V), and the shape and atoms relaxed, in the same magnetic order, the pressure changes by +1.18 and −1.09 GPa, which is a bulk modulus of 56.8 GPa. Each 1% of volume changes a by 0.26% and c by 0.47%.", "The integral of the spin density's size, which is 0.16 μB per atom, changes by −3.84% when squeezed and by +4.01% when stretched, so d ln m/d ln V is 1.96. The net moment changes by −0.023 and +0.025 μB per formula unit.", "The remaining notes are on the crystal's structure and ground state.", "The magnetic order is undecided, since the lowest states are too close to rank with confidence. DFT often gives a metal weak moments that the real one lacks, so this one's may not be real."]}, "run_times": {"this_property": ["r²SCAN relaxation in a fixed cell, 8 runs (16 atoms, 264 k-points, spin-polarised): from 45 s (1 step) to 2.4 min (4 steps) on 16 vCPUs (AMD EPYC), summing to 10 min."]}}